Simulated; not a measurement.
{"formula": "Mg2Hf2Rh3", "space_group": "R-3m", "property": "orbital make-up of the electronic states", "method": {"name": "r²SCAN, with Löwdin's projections of the states", "program": "our DFT code", "known_error": "In our tests on 61 crystals, our DFT code and VASP agreed within 0.05 eV on a centre and 1 point on a share nine times in ten, but another choice of orbitals often changes a share by 10 to 60% of itself, and typically moves a centre by 0.1 eV, or by 0.3 for an early metal's d and 0.7 for a metal's p."}, "notes": ["Our DFT code projects the states on free atoms' orbitals, made orthogonal by Löwdin's method, and our own script averages over energy, so counts and shares are approximate.", "A shell's centre is the mean energy of the middle 80% of its filled states, over all its element's atoms, and its marks are the means around their 10% and 90% points. Its count includes its share of the bonds, so a formally empty shell has one too.", "Energies are from the Fermi level, and states are counted down to −12 eV, or −17 for Hf 5d. A shell may have gaps between its marks, so its centre is a mean and needn't be a level. Weight in a distant band can pull a mark far out, and the centre too.", "Densities of states are of both spins, and are converged to about 5%, except beside narrow peaks and in dips. Those at the Fermi level are averaged over about 0.1 eV, so beside a steep edge they take in its tail.", "The rest of the states lies in shells that aren't named, such as most elements' outer s, or in no orbital, as between the atoms. Most metals' empty p shells aren't projected on, so their neighbours' counts and shares take in part of that weight.", "These states are calculated without spin–orbit coupling, which would split Hf 5d."], "structure": {"cell": {"a": 4.528, "c": 21.406}, "sites": [["Mg", "6c", 0, 0, 0.1312], ["Hf", "6c", 0, 0, 0.3819], ["Rh", "3a", 0, 0, 0], ["Rh", "6c", 0, 0, 0.2584]], "relaxed_in": "r²SCAN", "starting_structure": "a calculated one from the Alexandria database"}, "values": {"filled_shells": {"Hf 5d": {"electrons_per_atom": 3.0, "centre_eV": -2.77, "lower_mark_eV": -4.6, "upper_mark_eV": -0.4}, "Rh 4d": {"electrons_per_atom": 8.5, "centre_eV": -2.77, "lower_mark_eV": -4.3, "upper_mark_eV": -1.4}}, "states_at_the_fermi_level_per_eV_per_atom": 0.52, "mean_states_per_eV_per_atom_in_ranges_from_the_fermi_level": {"−1.5 to 0 eV": 0.58, "−0.3 to 0 eV": 0.51, "0 to 0.3 eV": 0.47, "0 to 1.5 eV": 0.44}, "shares_at_the_fermi_level_percent": {"Hf 5d": 42, "Rh 4d": 21, "the rest": 37}, "states_at_the_fermi_level_per_eV_per_atom_of_its_element": {"Hf 5d": 0.77, "Rh 4d": 0.26}}, "ground_state": {"method": "r²SCAN", "program": "our DFT code", "energy_above_hull_meV_per_atom": 60, "magnetic_order": "none"}, "notes_on_the_results": {"notes": ["Within 1.5 eV of the Fermi level the density of states, per eV and atom and averaged over about 0.1 eV, is highest (1.27) at the lower end of that range. Within 1.5 eV of the Fermi level it is lowest (0.29) at +1.05 eV."]}, "run_times": {"this_property": ["Our DFT code, r²SCAN single point with density of states (7 atoms, 9×9×9 k-mesh, 17×17×17 k-mesh for the density of states): 23 s on 16 vCPUs (AMD EPYC)."]}}